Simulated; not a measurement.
{"formula": "BaAu3P", "space_group": "Cmcm", "property": "orbital make-up of the electronic states", "method": {"name": "r²SCAN, with Löwdin's projections of the states", "program": "our DFT code", "known_error": "In our tests on 61 crystals, our DFT code and VASP agreed within 0.05 eV on a centre and 1 point on a share nine times in ten, but another choice of orbitals often changes a share by 10 to 60% of itself, and typically moves a centre by 0.1 eV, or by 0.3 for an early metal's d and 0.7 for a metal's p."}, "notes": ["Our DFT code projects the states on free atoms' orbitals, made orthogonal by Löwdin's method, and our own script averages over energy, so counts and shares are approximate.", "A shell's centre is the mean energy of the middle 80% of its filled states, over all its element's atoms, and its marks are the means around their 10% and 90% points. Its count includes its share of the bonds, so a formally empty shell has one too.", "Energies are from the Fermi level, and states are counted down to −12 eV, or −17 for Ba 5p and P 3p. A shell may have gaps between its marks, so its centre is a mean and needn't be a level. Weight in a distant band can pull a mark far out, and the centre too.", "Densities of states are of both spins, and are converged to about 5%, except beside narrow peaks and in dips. Those at the Fermi level are averaged over about 0.1 eV, so beside a steep edge they take in its tail.", "The rest of the states lies in shells that aren't named, such as most elements' outer s, or in no orbital, as between the atoms. Most metals' empty p shells aren't projected on, so their neighbours' counts and shares take in part of that weight.", "The empty d shell of Ba is projected on for the shares, and not for the counts.", "The d shell of Ba is wide enough to take in part of the neighbours' states, so its weight at the Fermi level can be too high.", "These states are calculated without spin–orbit coupling, which would split Au 5d and Ba 5p."], "structure": {"cell": {"a": 6.605, "b": 10.169, "c": 6.708}, "sites": [["Ba", "4c", 0, 0.236, 0.25], ["Au", "4c", 0, 0.8712, 0.25], ["Au", "8e", 0.2819, 0, 0], ["P", "4c", 0, 0.6329, 0.25]], "relaxed_in": "r²SCAN", "starting_structure": "a calculated one from the Alexandria database"}, "values": {"filled_shells": {"Ba 5p": {"electrons_per_atom": 6.0, "centre_eV": -13.35, "lower_mark_eV": -13.5, "upper_mark_eV": -12.5}, "Au 5d": {"electrons_per_atom": 9.7, "centre_eV": -4.36, "lower_mark_eV": -5.8, "upper_mark_eV": -2.6}, "P 3p": {"electrons_per_atom": 4.1, "centre_eV": -3.62, "lower_mark_eV": -6.5, "upper_mark_eV": -0.4}}, "states_at_the_fermi_level_per_eV_per_atom": 0.41, "mean_states_per_eV_per_atom_in_ranges_from_the_fermi_level": {"−1.5 to 0 eV": 0.48, "−0.3 to 0 eV": 0.58, "0 to 0.3 eV": 0.3, "0 to 1.5 eV": 0.31}, "shares_at_the_fermi_level_percent": {"P 3p": 28, "Ba 5d": 23, "Au 5d": 18, "the rest": 31}, "states_at_the_fermi_level_per_eV_per_atom_of_its_element": {"Ba 5d": 0.47, "Au 5d": 0.12, "P 3p": 0.58}}, "ground_state": {"method": "r²SCAN", "program": "our DFT code", "energy_above_hull_meV_per_atom": 85, "magnetic_order": "none"}, "notes_on_the_results": {"notes": ["Within 1.5 eV of the Fermi level the density of states, per eV and atom and averaged over about 0.1 eV, is highest (0.62) at −0.20 eV. It stays above half of that from −1.63 to +0.13 eV, which reaches beyond those 1.5 eV. Within 1.5 eV of the Fermi level it is lowest (0.24) at +0.40 eV."]}, "run_times": {"this_property": ["Our DFT code, r²SCAN single point with density of states, 2 runs (10 atoms, 294 k-points, 1,440-point k-mesh for the density of states): 32 to 35 s each on 16 vCPUs (AMD EPYC).", "Of these, the runs added for the analysis of the shells (methods run: r²SCAN) used 8.5 vCPU-minutes.", "Of these, the runs added for the analysis of the Fermi level (methods run: r²SCAN) used 9.3 vCPU-minutes.", "A calculation may also rest on runs that weren't added for it."]}}